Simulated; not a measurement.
{"formula": "Mg3ZrPt4", "space_group": "P4/mmm", "property": "magnetic moments under pressure", "method": {"name": "r²SCAN, from cells of slightly less and more volume with the shape and atoms relaxed, at 0 K", "program": "dft", "known_error": "In our tests of r²SCAN on three strongly magnetic metals, the net moment's fall with pressure was within 12% of the measured one in two of them, but three times too small in YFe₂, and in 29 crystals whose d ln m/d ln V was 1 or more, another meta-GGA found no magnetic order in half, and typically differed by a factor of two in the rest."}, "notes": ["The values leave out spin–orbit coupling."], "caution": "Some of these results are doubtful; see the notes after them.", "structure": {"cell": {"a": 3.045, "c": 13.92}, "sites": [["Mg", "1a", 0, 0, 0], ["Mg", "2g", 0, 0, 0.2386], ["Zr", "1b", 0, 0, 0.5], ["Pt", "2h", 0.5, 0.5, 0.1196], ["Pt", "2h", 0.5, 0.5, 0.3629]], "relaxed_in": "r²SCAN", "starting_structure": "a guess, made by putting other elements into a known structure and scaling its cell"}, "values": {"log_moment_slope_with_log_volume": null, "hydrostatic_bulk_modulus_GPa": 136}, "ground_state": {"method": "r²SCAN", "program": "dft", "energy_above_hull_meV_per_atom": 48, "magnetic_order": "antiferromagnetic", "kind_of_order_is_decided_in_this_method": false}, "notes_on_the_results": {"notes": ["With 2% less and more volume (steps of 0.02 in ln V), and the shape and atoms relaxed, in the same magnetic order, the pressure changes by +2.87 and −2.58 GPa, which is a bulk modulus of 136 GPa. Each 1% of volume changes a by 0.34% and c by 0.31%.", "The integral of the spin density's size, which is 0.06 μB per atom, changes by +0.72% when squeezed and by +1.30% when stretched. Those make no single slope, as where the spin state changes. The squeezed side alone gives a d ln m/d ln V of −0.36 and the stretched side 0.65, and neither counts as a result.", "The remaining notes are on the crystal's structure and ground state.", "Another structure of this formula, one from Alexandria in space group Pmma, lies 41 meV per atom below the crystal.", "The magnetic order is undecided, since the lowest states are too close to rank with confidence. DFT often gives a metal weak moments that the real one lacks, so this one's may not be real."]}, "run_times": {"this_property": ["r²SCAN relaxation in a fixed cell, 7 runs (16 atoms, 338 k-points, spin-polarised): from 37 s (3 steps) to 1.9 min (4 steps) on 16 vCPUs (Intel Xeon), summing to 8.3 min."]}}